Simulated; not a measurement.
{"formula": "CrVMo2O6", "space_group": "R3", "property": "orbital make-up of the electronic states", "method": {"name": "r²SCAN+U (U = 1 eV on Cr, 1 eV on V and 2.7 eV on Mo), with Löwdin's projections of the states", "program": "our DFT code", "known_error": "In our tests on eleven compounds of Cr to Ni, VASP's U, which acts on other orbitals than our DFT code's, gave the d states 1 to 9 points more of the valence edge, in one made the lowest empty state another band's, and moved the d states' centre up by up to 0.4 eV and the anion's p down by up to 0.6 in the five where those were compared, while another choice of orbitals often changes a share by 10 to 60% of itself."}, "notes": ["Our DFT code projects the states on free atoms' orbitals, made orthogonal by Löwdin's method, and our own script averages over energy, so counts and shares are approximate.", "A shell's centre is the mean energy of the middle 80% of its filled states, over all its element's atoms, and its marks are the means around their 10% and 90% points. Its count includes its share of the bonds, so a formally empty shell has one too.", "What a shell has below the lowest energy that is counted, as in the 2s bands of N, O and F, is left out, so its count can be short.", "Energies are from the valence-band top, and states are counted down to −12 eV. A shell may have gaps between its marks, so its centre is a mean and needn't be a level. Weight in a distant band can pull a mark far out, and the centre too.", "The U lowers the filled states of the shell that it acts on and raises the empty ones, so these figures depend on its size.", "The shares of the highest filled and the lowest empty state are means over any states that are degenerate with them. Those within 0.3 eV can differ, since a flatter band nearby can outweigh that state.", "The rest of the states lies in shells that aren't named, such as most elements' outer s, or in no orbital, as between the atoms. Most metals' empty p shells aren't projected on, so their neighbours' counts and shares take in part of that weight.", "The remaining notes are on the crystal's structure and ground state.", "In r²SCAN+U, our DFT code puts Mo₂O₃, of which our lists have no measured sample, 0.2 eV per Mo below a mixture of Mo and MoO₂, with the metal at its fitted energy. VASP, whose U acts on other orbitals, puts it 0.1 eV above. So the energy of a reaction in which trivalent Mo changes its valence is unsure by a few tenths of an eV per Mo, which can bear on the energy above the hull.", "The gap in r²SCAN+U may be too narrow, but a U on Mo or W can also open a gap in a crystal that is really a metal.", "r²SCAN+U can choose the wrong magnetic order, or give one to a crystal that really has none."], "caution": "The crystal's structure or ground state is in some doubt; see the notes after the results.", "values": {"filled_shells": {"Cr 3d": {"electrons_per_atom": 4.1, "centre_eV": -3.04, "lower_mark_eV": -6.0, "upper_mark_eV": -1.0}, "V 3d": {"electrons_per_atom": 3.1, "centre_eV": -2.22, "lower_mark_eV": -5.8, "upper_mark_eV": -0.1}, "Mo 4d": {"electrons_per_atom": 4.1, "centre_eV": -3.02, "lower_mark_eV": -6.5, "upper_mark_eV": -0.3}, "O 2p": {"electrons_per_atom": 5.0, "centre_eV": -4.4, "lower_mark_eV": -6.3, "upper_mark_eV": -2.0}}, "shares_within_0.3_eV_of_the_valence_band_top_percent": {"V 3d": 37, "O 2p": 28, "Mo 4d": 27, "Cr 3d": 4, "the rest": 3}, "shares_within_0.3_eV_of_the_conduction_band_bottom_percent": {"V 3d": 76, "Mo 4d": 11, "O 2p": 8, "Cr 3d": 4, "the rest": 2}, "shares_of_the_highest_filled_state_percent": {"O 2p": 33, "Mo 4d": 32, "V 3d": 27, "Cr 3d": 5, "the rest": 3}, "shares_of_the_lowest_empty_state_percent": {"V 3d": 73, "Mo 4d": 12, "O 2p": 8, "Cr 3d": 5, "the rest": 2}}, "structure": {"cell": {"a": 5.167, "c": 14.234}, "sites": [["Cr", "3a", 0, 0, 0], ["V", "3a", 0, 0, 0.4971], ["Mo", "3a", 0, 0, 0.1941], ["Mo", "3a", 0, 0, 0.6923], ["O", "9b", 0.0112, 0.3705, 0.2615], ["O", "9b", 0.0219, 0.7051, 0.0935]], "relaxed_in": "r²SCAN+U (U = 1 eV on Cr, 1 eV on V and 2.7 eV on Mo)", "starting_structure": "a calculated one from the Alexandria database"}, "ground_state": {"method": "r²SCAN+U", "program": "our DFT code", "energy_above_hull_meV_per_atom": 29, "magnetic_order": "antiferromagnetic", "kind_of_order_is_decided_in_this_method": false}, "notes_on_the_results": {"notes": ["The remaining notes are on the crystal's structure and ground state.", "The magnetic order is undecided, since the lowest states are too close to rank with confidence.", "The electrons with a U may settle in several states, and this is the lowest that a search found in this cell."]}, "run_times": {"this_property": ["Our DFT code, r²SCAN+U single point with density of states (20 atoms, 6×6×6 k-mesh, 13×13×13 k-mesh for the density of states, spin-polarised): 3.2 min on 16 vCPUs (AMD EPYC)."]}}